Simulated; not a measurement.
{"formula": "NaNO", "space_group": "P2_1/c", "property": "refractive index and optical absorption", "method": {"name": "r²SCAN by independent particles, moved to HSE06's gap, without excitons, local fields, phonons or spin–orbit coupling", "program": "dft", "known_error": "In our tests on 54 crystals with direct gaps over 1.2 eV, it missed the refractive index measured below the gap by 3% on average, while Abbe numbers were about a quarter too high, and absorption near the edge was often only half the measured."}, "notes": ["Local fields, which are strong in a molecule or a molecular ion, would lower the index most along its bonds, and can halve the birefringence.", "The remaining notes are on the crystal's structure and ground state.", "The gap in r²SCAN is typically 20 to 30% too narrow, by our tests."], "values": {"refractive_index_at_long_wavelengths": 1.66, "electronic_permittivity": 2.76, "refractive_index_at_589_nm": 1.7, "refractive_index_at_589_nm_by_polarisation": {"at 35° from c": 1.52, "along b": 1.77, "at 26° from a": 1.78}, "birefringence_at_long_wavelengths": 0.239, "birefringence_at_589_nm": 0.267, "abbe_number": 26, "onset_of_direct_absorption_at_1_per_μm_eV": 5.0, "onset_above_band_gap_eV": 0.11, "onset_of_direct_absorption_at_10_per_μm_eV": 5.06, "direct_absorption_at_589_nm_per_μm": 0, "efficiency_of_an_ideal_solar_cell_0.5_μm_thick_by_direct_absorption_percent": 0.0}, "structure": {"cell": {"a": 5.087, "b": 9.138, "c": 6.034, "beta": 98.73}, "sites": [["Na", "4e", 0.1808, 0.0644, 0.2811], ["Na", "4e", 0.2886, 0.7487, 0.9356], ["N", "4e", 0.2837, 0.1715, 0.8435], ["N", "4e", 0.4043, 0.0716, 0.7528], ["O", "4e", 0.0271, 0.1526, 0.8626], ["O", "4e", 0.2704, 0.5495, 0.1783]], "relaxed_in": "r²SCAN", "starting_structure": "a calculated one from the Open Quantum Materials Database"}, "ground_state": {"method": "r²SCAN", "program": "dft", "energy_above_hull_meV_per_atom": 72, "magnetic_order": "none"}, "notes_on_the_results": {"notes": ["Every transition is moved up by 1.13 eV, which makes the least direct gap 5.00 eV, as in HSE06. The band gap in HSE06 is 4.90 eV, and without phonons nothing is absorbed between the two.", "The transition across r²SCAN's least direct gap, at Γ, is forbidden or nearly so: its Kane energy 2|p|²/m is under 0.01 eV. The first transition at that point whose mean Kane energy is 1 eV or more lies 0.50 eV higher. But absorption is strong just above that gap, so the transition across the least direct gap doesn't describe the edge.", "The polarisations' onsets lie close together: their spread, from where one reaches 1 per μm to where all do, is 0.02 eV.", "Up to 12 eV, the mean ε₂, smoothed, has peaks of 6.2 at 5.3 eV and 3.2 at 8.4 eV.", "The onsets share the error of HSE06's gap. In our tests on crystals other than halides to which it gave 4 to 6 eV, HSE06 missed 14 measured band gaps by 0.4 eV on average, nearly always too narrow, and 28 edges of absorption by as much, either way."]}, "run_times": {"this_property": ["HSE06 single point with band energies (24 atoms, 24 k-points, bands at 6 k-points): 29 s on 16 vCPUs (AMD EPYC).", "r²SCAN single point with independent-particle optics, 2 runs (24 atoms, 60 k-points): 26 s (1 k-point for the optics, 39 empty bands) and 6.4 min (64 empty bands) on 4 vCPUs (AMD EPYC).", "Together these used 35 vCPU-minutes."]}}